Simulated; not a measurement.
{"formula": "Nb2W3Mo", "space_group": "Cmmm", "property": "plasma frequency and Fermi velocity", "method": {"name": "r²SCAN", "program": "The DFT code and BoltzTraP2 26.3.1", "known_error": "In our tests on 28 metals, its plasma frequencies missed the measured ones by 13% in the median and were mostly too high, most of all in the magnets Fe and FeSn, at 1.7 and 2.6 times the measured."}, "notes": ["BoltzTraP2 interpolated the bands from 3381 irreducible k-points. The sums over the Fermi surface are at 300 K, without spin–orbit coupling. The plasma frequency is Drude's, unscreened. All electrons are taken to have one mean free path λ, which isn't calculated. Correlations that make electrons heavier are left out."], "structure": {"cell": {"a": 4.529, "b": 13.583, "c": 6.418}, "sites": [["Nb", "2a", 0, 0, 0], ["Nb", "2d", 0, 0, 0.5], ["Nb", "4i", 0, 0.3331, 0], ["W", "4l", 0, 0.5, 0.2532], ["W", "8n", 0, 0.168, 0.2544], ["Mo", "4j", 0, 0.333, 0.5]], "relaxed_in": "r²SCAN", "starting_structure": "a calculated one from the Alexandria database"}, "values": {"plasma_frequency_eV": 7.14, "rms_fermi_velocity_1e5_m_per_s": 8.58, "resistivity_times_mean_free_path_1e-16_ohm_m2": 8.8, "lowest_plasma_frequency_eV": 6.78, "highest_plasma_frequency_eV": 7.51, "resistivity_times_mean_free_path_along_best_axis_1e-16_ohm_m2": 8.07, "resistivity_times_mean_free_path_along_worst_axis_1e-16_ohm_m2": 9.58}, "ground_state": {"method": "r²SCAN", "program": "dft", "energy_above_hull_meV_per_atom": 35, "magnetic_order": "none"}, "notes_on_the_results": {"notes": ["The plasma frequency is 7.51 eV along c, 7.12 along a and 6.78 along b, with a root mean square of 7.14. On their own k-mesh, these sums have 0.44 states per eV and atom at the Fermi level.", "The resistivity times λ is 8.07 × 10⁻¹⁶ Ω m² along c, 8.88 along a and 9.58 along b, with a harmonic mean of 8.80."]}, "run_times": {"this_property": ["r²SCAN single point with band energies, 13 runs (12 atoms, 216 k-points): from 11 s (bands at 80 k-points) to 41 s (bands at 845 k-points) on 16 vCPUs, summing to 5.2 min.", "BoltzTraP2, band interpolation and Boltzmann transport, 4 runs (12 atoms): from 15 s (10 bands, 80 irreducible k-points) to 24 s (12 bands, 1,222 irreducible k-points) on 4 vCPUs, summing to 76 s.", "BoltzTraP2, band interpolation and Boltzmann transport (12 atoms, 12 bands, 3,381 irreducible k-points): 44 s on 32 vCPUs (AMD EPYC).", "Together these used 1.9 vCPU-hours."]}}